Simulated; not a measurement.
{"formula": "CoMoSeO6", "space_group": "P2_12_12", "property": "dielectric response", "method": {"name": "r²SCAN+U+rVV10 (U = 2.3 eV on Co and 2.7 eV on Mo) finite displacements for the vibrations and the Born charges, by forces and Berry phases, and HSE06 perturbation theory for the electronic permittivity, at 0 K, in its magnetic order", "program": "dft", "known_error": "In our tests of this method on magnetic insulators in which HSE06 gave a value, most of them with a U, the electronic permittivity was typically 5% from the measured one (12 crystals, whose mean errors reached 10%), and the static one typically 7% (15, many measured at room temperature, whose mean errors reached 21%), but no tested crystal was made of layers or chains."}, "notes": ["Perturbation theory here doesn't take r²SCAN with spin, so the electronic permittivity is HSE06's, on the same structure.", "The indices and the reflectance, at normal incidence, hold well below the gap and above the vibrations, and the polarisability is by Clausius and Mossotti's relation. A single permittivity is a mean over directions, and the single index and the reflectance follow from the mean electronic permittivity. The principal indices are listed lowest first, and the birefringence is their spread.", "Tensors have x along a and y in the plane of a and b, and a Born tensor is that of the atom at its site's listed position, with a row for each direction of the field. An element's sites are numbered in the structure's order.", "The listed frequencies are harmonic, at Γ and transverse, with each degenerate set given once, and a negative one is imaginary. Stability away from Γ wasn't calculated.", "The remaining notes are on the crystal's structure and ground state.", "In our tests on oxides, the gap in r²SCAN with a U missed measured ones by 0.5 eV on average, and was about as often too wide as too narrow.", "r²SCAN+U+rVV10 can choose the wrong magnetic order, or give one to a crystal that really has none."], "values": {"static_permittivity": null, "electronic_permittivity": 4.4, "ionic_permittivity": null, "refractive_index": 2.1, "principal_refractive_indices": [1.933, 2.152, 2.201], "birefringence": 0.267, "reflectance_below_the_gap": 0.126, "electronic_polarisability_Å3_per_formula_unit": 13.9, "static_permittivity_tensor": null, "electronic_permittivity_tensor": [[4.63, 0, 0], [0, 4.84, 0], [0, 0, 3.74]], "born_charges_e": [{"site": "Co", "mean": 2.39, "tensor": [[2.24, 0.47, 0], [-0.27, 2.32, 0], [0, 0, 2.62]]}, {"site": "Mo", "mean": 5.12, "tensor": [[5.54, 0.47, 0], [1.03, 5.55, 0], [0, 0, 4.27]]}, {"site": "Se", "mean": 4.51, "tensor": [[5.1, -1.72, 0], [-1.18, 6.04, 0], [0, 0, 2.4]]}, {"site": "O1", "mean": -1.48, "tensor": [[-1.31, 0.86, 0.47], [0.82, -1.67, -0.67], [0.49, -0.64, -1.45]]}, {"site": "O2", "mean": -1.84, "tensor": [[-1.92, -0.11, 0.7], [-0.24, -2.03, 0.52], [0.46, 0.21, -1.59]]}, {"site": "O3", "mean": -2.69, "tensor": [[-3.21, 2.12, -0.8], [2.26, -3.26, 0.54], [-1.02, 0.73, -1.6]]}], "infrared_active_frequencies_cm-1": [-35, 42, 62, 77, 107, 112, 135, 136, 152, 171, 191, 192, 202, 203, 223, 236, 260, 288, 300, 310, 324, 330, 346, 347, 351, 397, 411, 435, 453, 541, 623, 645, 654, 672, 694, 791, 934, 941, 989], "permittivity_that_each_adds": null, "other_optical_frequencies_cm-1": [103, 125, 168, 198, 293, 319, 363, 400, 515, 743, 782, 996], "highest_polar_longitudinal_frequency_cm-1": 1008}, "structure": {"cell": {"a": 4.942, "b": 5.094, "c": 8.712}, "sites": [["Co", "2a", 0, 0, 0.0267], ["Mo", "2b", 0, 0.5, 0.6807], ["Se", "2b", 0, 0.5, 0.2333], ["O", "4c", 0.1692, 0.2853, 0.5661], ["O", "4c", 0.2075, 0.6721, 0.1095], ["O", "4c", 0.2469, 0.1921, 0.2047]], "relaxed_in": "r²SCAN+U+rVV10 (U = 2.3 eV on Co and 2.7 eV on Mo)", "starting_structure": "a calculated one from the Open Quantum Materials Database"}, "ground_state": {"method": "r²SCAN+U+rVV10", "program": "dft", "energy_above_hull_meV_per_atom": 45, "magnetic_order": "antiferromagnetic"}, "notes_on_the_results": {"notes": ["Light that passes straight through the layers has indices of 2.152 and 2.201, which differ by 0.049.", "The static permittivity is too unsure to count as a result. A vibration at Γ is imaginary, at 35i cm⁻¹, so in r²SCAN+U+rVV10 the crystal would distort, unless zero-point motion or heat holds it. The ions' response holds only at a minimum. Moving the atoms along the vibration at 35i cm⁻¹ would lower the space group to P2_1. From the electrons and the real vibrations alone, the static permittivity would be 16.1 along a, 279 along b and 6.97 along c, with a mean of 101. That leaves out a polar vibration that came out imaginary or at zero, so a real crystal's value may be far higher for a field along that vibration's dipole.", "The lowest optical vibration's kinetic energy is 52% Se and 37% O, and the highest one's 89% O and 10% Mo.", "By site, the lowest vibration's kinetic energy is 52% Se and 29% O3.", "For comparison, the crystal was relaxed again and calculated wholly in PBEsol, with a U of 3.32 eV on Co and 4.38 eV on Mo, without dispersion forces. Its volume there is 2.3% larger. Its gap on the k-mesh is then 2.68 eV. That gives a mean electronic permittivity of 4.99 and a static one of 25.4, with the lowest vibration at 59 cm⁻¹. That relaxation, and any run in PBEsol with phonons or Berry phases, count in this record's times, but not in its values."]}, "run_times": {"this_property": ["r²SCAN+U+rVV10 finite-difference Γ-point phonons with their ground state (18 atoms, 48 k-points, spin-polarised): 17 min on 16 vCPUs (Intel Xeon).", "r²SCAN+U+rVV10 single point with Berry-phase polarisation, 28 runs (18 atoms, 75 k-points, spin-polarised): 11 to 43 s each on 16 vCPUs, summing to 11 min.", "HSE06 single point (18 atoms, 18 k-points, spin-polarised): 2.4 min on 16 vCPUs (Intel Xeon).", "HSE06 DFPT permittivity and Born charges with their ground state (18 atoms, 18 k-points, further k-points of its own for the field's response, spin-polarised): 4.2 min on 16 vCPUs (AMD EPYC).", "PBEsol+U single point, 4 runs (18 atoms, spin-polarised): from 11 s (24 k-points, light settings) to 33 s (48 k-points) on 4 vCPUs (Intel Xeon), summing to 90 s.", "PBEsol+U search for the lowest filling of the orbitals, 2 runs (18 atoms, 18 k-points, spin-polarised, light settings): 21 to 91 s each on 4 vCPUs (Intel Xeon).", "PBEsol+U relaxation, 2 runs (18 atoms, spin-polarised): 15 s (48 k-points, 9 steps) and 52 s (180 k-points, 2 steps) on 16 vCPUs.", "PBEsol+U single point with band energies, 3 runs (18 atoms, 180 k-points, spin-polarised): from 11 s (bands at 10 k-points) to 28 s (bands at 30 k-points) on 16 vCPUs, summing to 56 s.", "PBEsol+U DFPT Γ-point phonons, permittivity and Born charges with their ground state (18 atoms, 64 k-points, 64-point k-mesh for the field's response in a reduced basis, spin-polarised): 21 min on 16 vCPUs (AMD EPYC).", "Together these used 16 vCPU-hours."]}}